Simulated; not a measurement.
{"series": "one dangling bond's passivants (at H121, a dangling bond on Si, backed by two Si and one Ge) in a stack of nitrided SiO₂ on strained Si₀.₇₅Ge₀.₂₅(110), by the passivant", "what_changes": "the passivant", "about": "These values are gathered from the members' own records, and the series may have further members that aren't given here. A pair of members is compared in the methods that have both. The methods disagree on it if two put it in opposite orders, each by more than any stated margin, and it's otherwise too close to tell if one is within that margin. Signs are counted likewise. A percentage is null where the mean size is within the margin. Agreement between methods doesn't show that they're right.", "quantities": [{"quantity": "the binding energy against the free atoms or radicals, in eV, with the Fermi level at mid-gap in Si₀.₇₅Ge₀.₂₅", "methods_and_checks": ["Plane-wave PAW DFT, with waves that fade out about a cutoff of 510 eV and end at 561, the one k-point (¼, ¼, ¼) and 0.01 eV of Gaussian smearing. The meta-GGA r²SCAN and the screened hybrid HSE06 each relaxed all the atoms, at a fixed lattice. The learned potential PET-MAD proposed the forms. Each defect is in its lowest held charge, and a group such as OH is whole unless a note says otherwise. A layer's band edges are calculated apart, in the same functional on a k-mesh, and lined up by the potential at its inner atoms. They are the bulk material's, and lack a thin layer's confinement, though a monolayer's are those of the lone sheet. A crystal's have r²SCAN's shift from spin–orbit coupling, which nothing else has, and a glass's lie in the tails of its bands. Against 10 measured activation energies of H₂'s reaction with dangling bonds and of the H's loss, with zero-point terms, HSE06 was 0.35 eV off on average (16% of their size). That missed our marks, but beat predicting no change between like cases. The others' mean misses were: HISS 0.36 eV (17%), r²SCAN 0.39 eV (18%). At the Si and Ge of a channel, its barriers counted from H₂ in the gas were on average 0.33 eV too low (21%), and its energies to free an H atom 0.48 eV too high (18%). Some of the measured barriers count from H₂ dissolved in the oxide, which could move that first error by 0.1 eV (6%) either way. Those are all in Si, SiGe, SiC or SiO₂, and no other material's, passivant's or step's energy was checked. r²SCAN's anharmonic X–H stretches were on average 2.6% from 12 measured ones, some of them on free surfaces. That failed our check, as it did no better between like cases than predicting no change. Against 10 measured levels of dangling bonds at Si and SiC under SiO₂, HSE06 was 0.58 eV off on average (28% of the gap). That failed our check, as it did no better between like cases than predicting no change. On Si its +1/0 levels were on average 0.31 eV too low (28%), and its 0/−1 levels 0.13 eV too high (12%). On SiC those of a C adatom over a second-layer C, which may not be the measured centre, were 2.01 eV too high (62%). Against 46 measured levels of main-group defects in bulk crystals, placed in the middle of such stacks' channels, HSE06 gave a value for 43, and was 0.13 eV off on average (7% of the gap). That missed our marks, but beat predicting no change between like cases. Against 24 measured levels of transition metals placed likewise, HSE06 was 0.18 eV off on average (13% of the gap). That passed our check. Against 9 measured levels in insulators, which are less surely assigned, HSE06 gave a value for 7, and was 0.54 eV off on average (8% of the insulator's calculated gap), mostly too low. That missed our marks, but beat predicting no change between like cases. Against 36 measured valence offsets at insulators, HSE06 was 0.73 eV off on average (36% of their size), mostly too low. That missed our marks, but beat predicting no change between like cases. HSE06's isotropic hyperfine couplings were a median of 22% from 9 measured ones. That missed our marks, but beat predicting no change between like cases."], "members": [{"member": "F", "note": "The stack was built round an H atom at this site, so a larger passivant may have less room than one that was there as the insulator grew.", "HSE06": 5.59, "HISS": 5.7, "r²SCAN": 5.73}, {"member": "H", "HSE06": 3.43, "HISS": 3.49, "r²SCAN": 3.44}], "agreement": {"margin": 0.05, "all methods": {"on_each_member's_sign": {"agree": 2, "disagree": 0}, "on_each_pair's_order": {"agree": 1, "disagree": 0}}, "HISS against HSE06": {"on_each_member's_sign": {"agree": 2, "disagree": 0}, "on_each_pair's_order": {"agree": 1, "disagree": 0}, "mean_difference": 0.085, "mean_absolute_difference_as_percent_of_the_mean_size": 1.9, "mean_absolute_difference_in_changes_between_members_as_percent_of_their_mean_size": 2.3}, "r²SCAN against HSE06": {"on_each_member's_sign": {"agree": 2, "disagree": 0}, "on_each_pair's_order": {"agree": 1, "disagree": 0}, "mean_difference": 0.075, "mean_absolute_difference_as_percent_of_the_mean_size": 1.7, "mean_absolute_difference_in_changes_between_members_as_percent_of_their_mean_size": 6.0}}}, {"quantity": "the energy that passivation takes up, in eV, with atoms exchanged with their elements and the Fermi level at mid-gap in Si₀.₇₅Ge₀.₂₅", "methods_and_checks": ["Plane-wave PAW DFT, with waves that fade out about a cutoff of 510 eV and end at 561, the one k-point (¼, ¼, ¼) and 0.01 eV of Gaussian smearing. The meta-GGA r²SCAN and the screened hybrid HSE06 each relaxed all the atoms, at a fixed lattice. The learned potential PET-MAD proposed the forms. Each defect is in its lowest held charge, and a group such as OH is whole unless a note says otherwise. A layer's band edges are calculated apart, in the same functional on a k-mesh, and lined up by the potential at its inner atoms. They are the bulk material's, and lack a thin layer's confinement, though a monolayer's are those of the lone sheet. A crystal's have r²SCAN's shift from spin–orbit coupling, which nothing else has, and a glass's lie in the tails of its bands. Against 10 measured activation energies of H₂'s reaction with dangling bonds and of the H's loss, with zero-point terms, HSE06 was 0.35 eV off on average (16% of their size). That missed our marks, but beat predicting no change between like cases. The others' mean misses were: HISS 0.36 eV (17%), r²SCAN 0.39 eV (18%). At the Si and Ge of a channel, its barriers counted from H₂ in the gas were on average 0.33 eV too low (21%), and its energies to free an H atom 0.48 eV too high (18%). Some of the measured barriers count from H₂ dissolved in the oxide, which could move that first error by 0.1 eV (6%) either way. Those are all in Si, SiGe, SiC or SiO₂, and no other material's, passivant's or step's energy was checked. r²SCAN's anharmonic X–H stretches were on average 2.6% from 12 measured ones, some of them on free surfaces. That failed our check, as it did no better between like cases than predicting no change. Against 10 measured levels of dangling bonds at Si and SiC under SiO₂, HSE06 was 0.58 eV off on average (28% of the gap). That failed our check, as it did no better between like cases than predicting no change. On Si its +1/0 levels were on average 0.31 eV too low (28%), and its 0/−1 levels 0.13 eV too high (12%). On SiC those of a C adatom over a second-layer C, which may not be the measured centre, were 2.01 eV too high (62%). Against 46 measured levels of main-group defects in bulk crystals, placed in the middle of such stacks' channels, HSE06 gave a value for 43, and was 0.13 eV off on average (7% of the gap). That missed our marks, but beat predicting no change between like cases. Against 24 measured levels of transition metals placed likewise, HSE06 was 0.18 eV off on average (13% of the gap). That passed our check. Against 9 measured levels in insulators, which are less surely assigned, HSE06 gave a value for 7, and was 0.54 eV off on average (8% of the insulator's calculated gap), mostly too low. That missed our marks, but beat predicting no change between like cases. Against 36 measured valence offsets at insulators, HSE06 was 0.73 eV off on average (36% of their size), mostly too low. That missed our marks, but beat predicting no change between like cases. HSE06's isotropic hyperfine couplings were a median of 22% from 9 measured ones. That missed our marks, but beat predicting no change between like cases."], "members": [{"member": "F", "note": "The stack was built round an H atom at this site, so a larger passivant may have less room than one that was there as the insulator grew.", "HSE06": -4.81, "HISS": -5.05, "r²SCAN": -4.88}, {"member": "H", "HSE06": -1.16, "HISS": -1.23, "r²SCAN": -1.1}], "agreement": {"margin": 0.05, "all methods": {"on_each_member's_sign": {"agree": 2, "disagree": 0}, "on_each_pair's_order": {"agree": 1, "disagree": 0}}, "HISS against HSE06": {"on_each_member's_sign": {"agree": 2, "disagree": 0}, "on_each_pair's_order": {"agree": 1, "disagree": 0}, "mean_difference": -0.155, "mean_absolute_difference_as_percent_of_the_mean_size": 5.2, "mean_absolute_difference_in_changes_between_members_as_percent_of_their_mean_size": 4.7}, "r²SCAN against HSE06": {"on_each_member's_sign": {"agree": 2, "disagree": 0}, "on_each_pair's_order": {"agree": 1, "disagree": 0}, "mean_difference": -0.005, "mean_absolute_difference_as_percent_of_the_mean_size": 2.2, "mean_absolute_difference_in_changes_between_members_as_percent_of_their_mean_size": 3.6}}}]}